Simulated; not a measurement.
{"material": "amorphous SiO₂/largely crystalline HfO₂ with an oxide layer of 75% Yb and 25% Mg", "family": "dipole layers between amorphous silica and largely crystalline hafnia", "design": {"dopant": "Mg", "codopant": "Yb", "share": 75}, "added_cations_1e14_per_cm2": {"Mg": 1.81, "Yb": 5.44}, "method": "Learned potentials made this structure. NEP89 quenched the two films, and PET-MAD relaxed them, and then, with every mass set to 25 u, melted the middle of the stack at 5000 K, held it at 3200 K for 4.5 ps, cooled it to 1400 K in 9 ps and then to 100 K, and relaxed it. r²SCAN in VASP at 420 eV (PAW, Γ point, dipole correction) then relaxed it for up to 12 steps, towards 0.12 eV/Å. Atoms tagged 0 stayed where the potentials put them, and those tagged 2 moved as one body. A threshold shift is the vacuum step of a blank, which is the same stack with a layer of HfO₂, less this stack's. The learned potential is poor for open 4f shells, so it melted Lu in place of Yb, and only the DFT relaxation tells the two apart. There Yb is trivalent, with its 4f electrons held in the core, so their levels are left out of the gap. Our DFT code has no PAW file of Eu, Gd or Yb with 4f in the core, so VASP calculated these cells. The undoped ones are our DFT code's.", "check_against_measurements": "This method missed its check: for six elements, differences between mean shifts were 0.32 V off, where 0.25 was allowed and predicting no change gives 0.44. That supports a large change's direction, and not its size. The other quantities are unchecked. No measured shift was compared for Yb.", "limits": "There is no silicon channel, gate metal or fixed charge, and the layer was put at the interface by hand. The potentials have no explicit long-range electrostatics. PET-MAD's energies favour large dipoles more than r²SCAN's do, so it probably exaggerates differences between layers. The slab's free faces can set its gap. The melt's height is fixed by an assumed volume for each oxide, which the added thickness mostly repeats.", "note": "This is one small glass. Its step scatters from glass to glass by 0.6 to 1.2 V, depending on the layer, so only the mean of many is a prediction. A state's shares are of its weight inside VASP's PAW spheres, and another division would give other shares.", "zero_of_the_shifts": "The blank only adds HfO₂ to HfO₂, which should shift nothing, yet its vacuum step lies 0.26 ± 0.05 V from that of the stack with no layer, for an unknown cause. So the zero of these shifts is unsure by about that much, and those from the blank were mostly more negative than the measured ones.", "threshold_shift_of_all_cells_V": {"mean": -0.277, "standard_error": 0.067, "cells": 126, "mean_from_the_stack_with_no_layer": -0.003}, "r2SCAN": {"vacuum_step_hafnia_less_silica_eV": -0.617, "slab_gap_eV": 3.876, "highest_filled_state_shares": {"O": 0.9, "Si": 0.0, "Hf": 0.05, "Yb": 0.04, "Mg": 0.0}, "lowest_empty_state_shares": {"O": 0.35, "Si": 0.14, "Hf": 0.12, "Yb": 0.38, "Mg": 0.01}, "threshold_shift_V": -1.307, "largest_force_left_eV_per_angstrom": 0.143, "dopants": {"Mg": {"effective_coordination_number": 4.24, "oxygen_bond_angstrom": 1.99, "share_of_its_oxygens_on_Si": 0.11, "share_of_its_oxygens_on_Hf": 0.89}, "Yb": {"effective_coordination_number": 5.23, "oxygen_bond_angstrom": 2.221, "share_of_its_oxygens_on_Si": 0.52, "share_of_its_oxygens_on_Hf": 0.59}}, "Si_O_Si_bridges": 42, "oxygens_on_one_Si": 12, "O_O_bonds": 0}, "structure_from_the_learned_potentials": {"cell_angstrom": [10.5, 10.5, 29.0], "elements": "O O O O O Si O Si O O O O Si O Si O Si O Si O O O O Si O Si Si Si O Si O O O Si O Si Si O Si Si O O Si O O Si O Si O O O O O O O Si Si O O O O Si O O O O O O Si O O Si O O O O Hf O Hf Hf Hf Hf O O O O O O O Hf O O O O O O Hf O Hf Hf O O O O O O Hf O O O O Hf O Hf O O O Hf O Hf O O O O Hf O O O O O Hf Hf Hf O O Hf Hf O O Hf O Hf Hf Hf O O O O Yb O O Yb Yb O O O Yb O Yb O Mg Mg Yb", "tags": "1110100010101001100111111110100100011111110100100011001110100000010000101121112222212122212111212212111121221121212122222211221222121111121121121111111111111111111", "positions_angstrom": [[5.436, 0.593, 10.543], [2.262, 7.823, 10.031], [6.71, 3.154, 10.817], [7.817, 4.798, 8.075], [1.202, 1.324, 11.591], [1.522, 1.25, 6.324], [5.402, 3.393, 7.818], [4.64, 0.647, 6.455], [5.114, 8.854, 13.973], [2.52, 8.545, 5.504], [4.371, 4.515, 9.883], [1.077, 5.396, 6.805], [4.915, 10.198, 9.308], [9.558, 6.74, 8.036], [8.636, 4.002, 6.919], [9.284, 1.13, 9.279], [1.974, 7.837, 11.643], [3.071, 0.876, 6.21], [10.462, 2.067, 8.678], [3.332, 7.445, 12.419], [0.801, 6.691, 11.858], [7.614, 6.9, 9.836], [6.187, 1.098, 12.779], [10.338, 5.4, 11.606], [1.451, 9.27, 12.246], [6.826, 8.149, 10.587], [6.236, 2.188, 15.24], [1.106, 8.886, 6.222], [9.174, 2.329, 11.867], [4.436, 5.568, 5.823], [0.708, 10.421, 5.761], [0.559, 2.97, 9.855], [4.964, 9.688, 5.822], [10.241, 6.297, 6.617], [1.336, 2.779, 5.719], [4.815, 7.516, 13.102], [5.204, 3.718, 11.032], [7.672, 9.4, 11.271], [4.782, 1.12, 11.984], [0.228, 2.588, 11.384], [5.418, 4.655, 12.355], [9.662, 5.249, 10.13], [2.011, 4.146, 6.351], [5.862, 8.875, 9.434], [1.316, 8.785, 7.848], [4.153, 4.334, 8.303], [3.507, 0.324, 12.551], [5.995, 3.208, 6.294], [0.04, 7.7, 5.839], [4.352, 5.691, 7.444], [8.068, 7.976, 18.399], [9.053, 5.461, 12.592], [7.597, 3.036, 6.188], [9.241, 5.176, 5.949], [3.311, 10.044, 9.516], [1.861, 0.308, 12.676], [4.562, 4.652, 13.82], [9.753, 3.099, 7.66], [4.891, 6.233, 14.128], [5.626, 4.54, 5.429], [3.855, 8.33, 7.743], [4.02, 8.399, 6.113], [4.667, 7.1, 5.377], [5.421, 1.825, 5.69], [1.115, 1.322, 7.869], [5.904, 7.576, 11.837], [2.792, 3.655, 7.704], [5.012, 0.698, 8.04], [2.661, 8.774, 8.765], [3.067, 4.83, 5.309], [4.195, 2.568, 11.573], [8.626, 5.834, 9.005], [1.029, 0.227, 17.817], [5.766, 0.258, 20.015], [2.319, 1.959, 23.69], [7.73, 2.37, 14.589], [4.101, 9.383, 19.526], [6.097, 8.163, 16.405], [7.568, 8.357, 23.263], [2.317, 5.771, 22.168], [0.568, 8.358, 23.265], [0.568, 3.107, 23.265], [7.568, 6.884, 21.875], [9.386, 3.442, 18.537], [0.567, 9.609, 21.68], [10.193, 4.396, 15.147], [0.569, 1.636, 21.875], [5.819, 7.212, 23.689], [0.569, 4.358, 21.682], [4.472, 9.476, 16.04], [9.316, 9.651, 23.636], [6.858, 2.622, 19.46], [3.899, 5.62, 18.032], [7.568, 5.312, 17.757], [9.317, 1.959, 23.689], [5.347, 3.39, 14.524], [4.069, 8.357, 23.266], [7.567, 1.634, 21.875], [5.959, 1.445, 18.218], [5.817, 5.77, 22.167], [2.039, 3.117, 19.404], [4.316, 2.706, 18.434], [0.762, 5.537, 17.952], [5.746, 8.215, 19.64], [2.318, 7.21, 23.691], [9.341, 5.602, 20.05], [5.817, 0.521, 22.164], [9.318, 7.21, 23.69], [2.425, 0.378, 19.994], [2.301, 5.597, 20.06], [4.066, 4.357, 21.684], [0.705, 9.655, 19.489], [7.567, 9.608, 21.679], [2.24, 6.943, 18.46], [4.066, 9.607, 21.682], [1.971, 2.207, 16.378], [2.315, 9.652, 23.639], [2.317, 0.522, 22.166], [0.568, 6.885, 21.876], [9.318, 0.522, 22.164], [5.818, 1.961, 23.69], [5.817, 4.402, 23.641], [7.257, 10.405, 17.794], [2.422, 8.316, 19.931], [7.568, 3.106, 23.265], [4.068, 1.635, 21.876], [8.319, 10.193, 15.131], [4.068, 6.883, 21.879], [7.566, 4.358, 21.682], [2.315, 4.402, 23.642], [7.682, 4.357, 19.521], [9.318, 5.771, 22.166], [7.483, 9.46, 19.556], [9.331, 10.348, 19.986], [4.171, 0.211, 17.849], [2.537, 1.605, 18.195], [3.942, 4.333, 19.524], [9.317, 4.4, 23.638], [3.802, 8.184, 17.744], [9.009, 6.229, 14.544], [5.818, 9.652, 23.638], [0.436, 4.331, 19.45], [8.008, 8.719, 16.339], [4.068, 3.106, 23.266], [5.478, 0.772, 15.489], [2.688, 9.47, 15.48], [3.015, 4.35, 13.931], [7.585, 4.995, 14.828], [7.129, 9.659, 13.516], [1.299, 1.004, 14.03], [0.637, 4.021, 12.114], [7.772, 1.134, 10.678], [7.62, 3.725, 12.965], [5.798, 5.304, 19.936], [0.466, 8.035, 18.418], [9.401, 7.211, 16.231], [1.412, 3.258, 14.645], [6.597, 2.713, 16.751], [8.506, 3.747, 16.407], [7.876, 7.81, 14.242], [1.354, 0.268, 15.842], [9.533, 6.689, 18.133], [5.807, 6.772, 18.052]]}, "structure_after_r2SCAN": {"cell_angstrom": [10.5, 10.5, 29.0], "elements": "O O O O O Si O Si O O O O Si O Si O Si O Si O O O O Si O Si Si Si O Si O O O Si O Si Si O Si Si O O Si O O Si O Si O O O O O O O Si Si O O O O Si O O O O O O Si O O Si O O O O Hf O Hf Hf Hf Hf O O O O O O O Hf O O O O O O Hf O Hf Hf O O O O O O Hf O O O O Hf O Hf O O O Hf O Hf O O O O Hf O O O O O Hf Hf Hf O O Hf Hf O O Hf O Hf Hf Hf O O O O Yb O O Yb Yb O O O Yb O Yb O Mg Mg Yb", "tags": "1110100010101001100111111110100100011111110100100011001110100000010000101121112222212122212111212212111121221121212122222211221222121111121121121111111111111111111", "positions_angstrom": [[5.48, 0.6, 10.516], [2.324, 7.815, 10.04], [6.78, 3.138, 10.758], [7.817, 4.798, 8.075], [1.276, 1.332, 11.643], [1.522, 1.25, 6.324], [5.402, 3.393, 7.818], [4.64, 0.647, 6.455], [5.296, 8.791, 13.972], [2.52, 8.545, 5.504], [4.395, 4.487, 9.884], [1.077, 5.396, 6.805], [4.924, 10.197, 9.307], [9.558, 6.74, 8.036], [8.636, 4.002, 6.919], [9.296, 1.13, 9.283], [2.059, 7.829, 11.657], [3.071, 0.876, 6.21], [10.462, 2.067, 8.678], [3.412, 7.434, 12.448], [0.875, 6.695, 11.857], [7.628, 6.898, 9.819], [6.344, 1.055, 12.711], [10.423, 5.399, 11.573], [1.544, 9.269, 12.255], [6.851, 8.148, 10.572], [6.482, 2.11, 15.155], [1.106, 8.886, 6.222], [9.247, 2.367, 11.826], [4.436, 5.568, 5.823], [0.708, 10.421, 5.761], [0.621, 2.94, 9.839], [4.964, 9.688, 5.822], [10.241, 6.297, 6.617], [1.336, 2.779, 5.719], [4.915, 7.482, 13.097], [5.287, 3.71, 11.01], [7.711, 9.384, 11.247], [4.897, 1.102, 11.988], [0.31, 2.594, 11.381], [5.545, 4.667, 12.308], [9.698, 5.258, 10.112], [2.011, 4.146, 6.351], [5.86, 8.866, 9.436], [1.316, 8.785, 7.848], [4.153, 4.334, 8.303], [3.621, 0.298, 12.542], [5.995, 3.208, 6.294], [0.04, 7.7, 5.839], [4.352, 5.691, 7.444], [8.475, 7.93, 18.35], [9.164, 5.436, 12.588], [7.597, 3.036, 6.188], [9.241, 5.176, 5.949], [3.315, 10.052, 9.507], [1.977, 0.299, 12.69], [4.75, 4.611, 13.796], [9.753, 3.099, 7.66], [5.026, 6.196, 14.119], [5.626, 4.54, 5.429], [3.855, 8.33, 7.743], [4.02, 8.399, 6.113], [4.667, 7.1, 5.377], [5.421, 1.825, 5.69], [1.115, 1.322, 7.869], [5.953, 7.534, 11.805], [2.792, 3.655, 7.704], [5.012, 0.698, 8.04], [2.661, 8.774, 8.765], [3.067, 4.83, 5.309], [4.31, 2.565, 11.62], [8.626, 5.834, 9.005], [1.426, 0.236, 17.833], [6.205, 0.225, 19.982], [2.758, 1.902, 23.636], [7.962, 2.34, 14.5], [4.528, 9.352, 19.496], [6.463, 8.166, 16.375], [8.008, 8.3, 23.208], [2.756, 5.713, 22.113], [1.007, 8.301, 23.211], [1.008, 3.049, 23.211], [8.008, 6.826, 21.82], [9.821, 3.487, 18.436], [1.007, 9.551, 21.626], [10.413, 4.358, 15.152], [1.008, 1.578, 21.821], [6.258, 7.154, 23.635], [1.008, 4.301, 21.628], [4.782, 9.416, 16.035], [9.755, 9.594, 23.582], [7.445, 2.564, 19.337], [4.318, 5.58, 18.005], [7.9, 5.259, 17.714], [9.756, 1.902, 23.634], [5.624, 3.356, 14.424], [4.508, 8.299, 23.212], [8.006, 1.577, 21.82], [6.393, 1.407, 18.236], [6.257, 5.713, 22.113], [2.447, 3.118, 19.311], [4.762, 2.627, 18.555], [1.214, 5.541, 17.889], [6.166, 8.198, 19.591], [2.757, 7.153, 23.637], [9.772, 5.575, 19.996], [6.256, 0.464, 22.11], [9.757, 7.152, 23.636], [2.868, 0.345, 19.951], [2.719, 5.573, 20.018], [4.505, 4.299, 21.63], [1.138, 9.618, 19.465], [8.007, 9.55, 21.625], [2.67, 6.926, 18.432], [4.505, 9.549, 21.627], [2.376, 2.167, 16.371], [2.755, 9.594, 23.585], [2.756, 0.464, 22.111], [1.008, 6.827, 21.822], [9.757, 0.465, 22.11], [6.257, 1.904, 23.635], [6.256, 4.345, 23.587], [7.669, 10.366, 17.76], [2.852, 8.286, 19.89], [8.007, 3.049, 23.211], [4.507, 1.577, 21.822], [8.572, 10.179, 15.072], [4.507, 6.826, 21.824], [8.005, 4.3, 21.628], [2.754, 4.344, 23.588], [8.116, 4.352, 19.487], [9.757, 5.714, 22.112], [7.916, 9.411, 19.512], [9.761, 10.28, 19.942], [4.593, 0.181, 17.804], [2.973, 1.574, 18.184], [4.347, 4.312, 19.5], [9.757, 4.343, 23.584], [4.216, 8.151, 17.722], [9.248, 6.196, 14.526], [6.258, 9.595, 23.584], [0.86, 4.333, 19.375], [8.356, 8.719, 16.301], [4.507, 3.049, 23.212], [5.755, 0.672, 15.327], [2.989, 9.397, 15.518], [3.216, 4.264, 13.931], [7.824, 4.976, 14.849], [7.296, 9.616, 13.541], [1.476, 0.962, 14.083], [0.753, 4.039, 12.057], [7.81, 1.137, 10.704], [7.734, 3.749, 12.969], [6.224, 5.256, 19.898], [0.898, 8.023, 18.376], [9.751, 7.214, 16.154], [1.63, 3.2, 14.695], [6.822, 2.628, 16.67], [8.739, 3.696, 16.389], [8.143, 7.783, 14.2], [1.708, 0.23, 15.882], [9.983, 6.694, 18.04], [6.213, 6.746, 18.021]]}, "run_times": ["melt and quench of 2 cells with the learned potential PET-MAD, 64 runs (163 atoms): 2,110 to 5,695 s each on 4 vCPUs (AMD EPYC, Intel Xeon).", "r²SCAN relaxation in VASP, 128 runs (163 atoms): 940 to 15,876 s each on 16 vCPUs (AMD EPYC, Intel Xeon).", "HSE06 single point in VASP, 4 runs (163 atoms): 1,570 to 2,206 s each on 16 vCPUs (AMD EPYC)."]}